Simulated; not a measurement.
{"formula": "Nb3Br8", "space_group": "P-3m1", "property": "relaxed structure and formation energy", "method": {"name": "r²SCAN+rVV10", "program": "dft", "known_error": "On layered crystals in our tests, it missed measured formation enthalpies by 0.08 eV per atom and volumes by 1.9% on average. Its competing phases and elements may have used any of our builds. Put on one zero, their energies agreed within 0.13 meV per atom in nine of ten, but about one magnetic run in fifty ended in another state."}, "notes": ["A learned potential took the relaxation's first steps, and DFT finished it. No distortion of lower symmetry was looked for, except any that an order of spins or orbitals brings, so the crystal may be unstable against one.", "The hull is built from a list of measured and predicted phases of these elements, in the same method. Most of those were relaxed by a learned potential and then loosely by DFT, which in a few left the potential's cell as it was.", "In our tests the cohesive energies of 22 transition metals missed by 0.4 eV per atom on average, and a compound carries its elements' errors in proportion.", "A label such as Br1 counts that element's sites, in the structure's order.", "The formation energy is relative to bcc Nb and solid Br₂.", "r²SCAN+rVV10 can choose the wrong magnetic order, or give one to a crystal that really has none."], "caution": "Some of these results are doubtful; see the notes after them.", "structure": {"cell": {"a": 7.09, "c": 13.031}, "sites": [["Nb", "6i", 0.4679, 0.5321, 0.246], ["Br", "2d", "1/3", "2/3", 0.0942], ["Br", "2d", "1/3", "2/3", 0.646], ["Br", "6i", 0.1633, 0.8367, 0.8637], ["Br", "6i", 0.1673, 0.8327, 0.381]], "relaxed_in": "r²SCAN+rVV10", "before_relaxation": {"source": "a calculated one from the Materials Cloud three-dimensional crystals database, as copied in the data set Massive Atomic Diversity", "space_group": "P-3m1", "cell": {"a": 7.028, "c": 13.268}, "sites": [["Nb", "6i", 0.4692, 0.5308, 0.2449], ["Br", "2d", "1/3", "2/3", 0.0977], ["Br", "2d", "1/3", "2/3", 0.6507], ["Br", "6i", 0.1633, 0.8367, 0.8621], ["Br", "6i", 0.1674, 0.8326, 0.3768]]}}, "values": {"formation_energy_eV_per_atom": -1.122, "energy_above_hull_meV_per_atom": 0, "cohesive_energy_eV_per_atom": 4.05, "band_gap_eV": 0.57, "gap_is_direct": false, "least_direct_gap_eV": 0.67, "density_g_per_cm3": 5.37, "volume_Å3_per_atom": 25.79, "magnetic_order": "antiferromagnetic", "kind_of_order_is_decided_in_this_method": false, "net_moment_μB_per_formula_unit": 0.0, "dimensions_of_bonding": 2, "is_polar": false, "nearest_neighbours_Å": {"Nb–Br": 2.57}, "neighbours": {"Nb": "6 Br at 2.57 to 2.82 Å and 2 Nb at 2.86 Å [NbBr₆ octahedron, angles 79 to 112°]", "Br1": "3 Nb at 2.58 Å", "Br2": "3 Nb at 2.82 Å", "Br3": "2 Nb at 2.70 Å (103° apart)", "Br4": "2 Nb at 2.57 Å (68° apart)"}, "lowest_mixture_of_other_formulas": [{"formula": "Nb3Br7", "space_group": "Cmce", "share_of_atoms": 0.727, "formation_energy_eV_per_atom": -1.075, "structure_is_by_analogy": true}, {"formula": "NbBr4", "space_group": "C2/m", "share_of_atoms": 0.273, "formation_energy_eV_per_atom": -1.057, "structure_is_from": "the Materials Project"}], "energy_above_that_mixture_meV_per_atom": -52}, "measured": ["Measured on Nb3Br8 (β, R-3m): density 5.404 g/cm³ (X-ray density).", "Measured on Nb3Br8 (layer-dimerized low-temperature phase, R-3m): optical gap 0.37 eV (single crystal, FTIR transmission spectroscopy).", "Measured on Nb3Br8 (R-3m): volume 25.64 Å³/atom (diffraction)."], "notes_on_the_results": {"notes": ["Through its 6 Br, Nb shares edges with 4 Nb.", "The strongest bonds, judged by their lengths, form layers, and the shortest contact between those is Br–Br at 3.66 Å.", "Another structure of this formula, a measured one (COD 1539108) in space group R-3m, lies 1 meV per atom below the crystal, which counts as a tie, and has nearly the same volume.", "The magnetic order is undecided, since the lowest states are too close to rank with confidence.", "The gap depends on the order: in r²SCAN+rVV10 and on the same k-points, another state, with a net moment of 1.0 μB per formula unit, has a gap that is 0.15 eV narrower.", "The band gap is indirect, from A to M. The least direct gap lies at K.", "Where a spin is spread over several atoms, as here, the gap in r²SCAN+rVV10 was typically about half of HSE06's in our tests."]}, "run_times": {"relaxation_and_ground_state": ["The learned potential PET-MAD, first guess at the structure, which DFT may not use (22 atoms): 9 s on 4 vCPUs (Intel Xeon).", "r²SCAN+rVV10 single point, 18 runs (spin-polarised): from 6 s (22 atoms, 36 k-points, light settings) to 22 s (44 atoms, 18 k-points, light settings) on 16 vCPUs (AMD EPYC), summing to 3.9 min.", "r²SCAN+rVV10 single point (22 atoms, 36 k-points, light settings): 8 s on 4 vCPUs (AMD EPYC).", "r²SCAN+rVV10 relaxation, 3 runs (22 atoms, spin-polarised): from 14 s (81 k-points, 2 steps) to 22 s (36 k-points, 7 steps) on 16 vCPUs (AMD EPYC), summing to 52 s.", "r²SCAN+rVV10 single point with band energies, 2 runs (22 atoms, 81 k-points, spin-polarised): 39 s (bands at 33 k-points) and 57 s (bands at 53 k-points) on 16 vCPUs (AMD EPYC).", "Together these used 1.7 vCPU-hours."]}}